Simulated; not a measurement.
{"formula": "MgPdGa", "space_group": "P-6m2", "property": "relaxed structure and formation energy", "method": {"name": "r²SCAN", "program": "dft", "known_error": "On alloys and other crystals with few anions or none in our tests, it missed measured formation enthalpies by 0.05 eV per atom and volumes by 1.5% on average. Its competing phases and elements may have used any of our builds. Put on one zero, their energies agreed within 0.13 meV per atom in nine of ten, but about one magnetic run in fifty ended in another state."}, "notes": ["A learned potential took the relaxation's first steps, and DFT finished it. No distortion of lower symmetry was looked for, except any that an order of spins or orbitals brings, so the crystal may be unstable against one.", "The hull is built from a list of measured and predicted phases of these elements, in the same method. Most of those were relaxed by a learned potential and then loosely by DFT, which in a few left the potential's cell as it was.", "In our tests the cohesive energies of 22 transition metals missed by 0.4 eV per atom on average, and a compound carries its elements' errors in proportion.", "The states at the Fermi level are averaged over about 0.1 eV.", "The formation energy is relative to hcp Mg, fcc Pd (ferromagnetic in r²SCAN, unlike the real metal; the moments lower that metal by about 10 meV per Pd atom) and α-Ga."], "structure": {"cell": {"a": 4.364, "c": 2.976}, "sites": [["Mg", "1a", 0, 0, 0], ["Pd", "1d", "1/3", "2/3", 0.5], ["Ga", "1f", "2/3", "1/3", 0.5]], "relaxed_in": "r²SCAN", "before_relaxation": {"source": "a calculated one from the Alexandria database", "space_group": "P-6m2", "cell": {"a": 4.401, "c": 3.009}, "sites": [["Mg", "1a", 0, 0, 0], ["Pd", "1d", "1/3", "2/3", 0.5], ["Ga", "1f", "2/3", "1/3", 0.5]]}}, "values": {"formation_energy_eV_per_atom": -0.56, "energy_above_hull_meV_per_atom": 34, "cohesive_energy_eV_per_atom": 3.44, "band_gap_eV": 0.0, "states_at_fermi_level_per_eV_per_atom": 0.26, "unenhanced_sommerfeld_coefficient_mJ_per_K2_per_mol_of_atoms": 0.61, "density_g_per_cm3": 6.78, "volume_Å3_per_atom": 16.36, "magnetic_order": "none", "dimensions_of_bonding": 3, "is_polar": false, "nearest_neighbours_Å": {"Pd–Ga": 2.52, "Mg–Pd": 2.93}, "neighbours": {"Mg": "6 Pd at 2.93 Å, 6 Ga at 2.93 Å and 2 Mg at 2.98 Å", "Pd": "3 Ga at 2.52 Å, 6 Mg at 2.93 Å and 2 Pd at 2.98 Å", "Ga": "3 Pd at 2.52 Å, 6 Mg at 2.93 Å and 2 Ga at 2.98 Å"}, "lowest_mixture_of_other_formulas": [{"formula": "Mg2Pd2Ga3", "space_group": "C2/m", "share_of_atoms": 0.583, "formation_energy_eV_per_atom": -0.54, "structure_is_from": "Alexandria"}, {"formula": "Mg3Pd2Ga", "space_group": "Fd-3m", "share_of_atoms": 0.25, "formation_energy_eV_per_atom": -0.602, "structure_is_by_analogy": true}, {"formula": "MgPd2Ga", "space_group": "Fm-3m", "share_of_atoms": 0.167, "formation_energy_eV_per_atom": -0.71, "structure_is_from": "the Materials Project"}], "energy_above_that_mixture_meV_per_atom": 24}, "notes_on_the_results": {"notes": ["The crystal lies 34 meV per atom above another structure of this formula, one built by analogy with a form of LiPdGa, in space group Pnma. That structure has a formation energy of −0.594 eV per atom and 16.5 Å³ per atom, and is listed with 12 atoms in its primitive cell. On its own mesh of k-points, that structure's gap is zero in r²SCAN.", "No lower state came from starting with parallel spins."]}, "run_times": {"relaxation_and_ground_state": ["The learned potential PET-MAD, first guess at the structure, which DFT may not use (3 atoms): 11 s on 4 vCPUs (Intel Xeon).", "r²SCAN single point, 4 runs (3 atoms): from 5 s (216 k-points, spin-polarised) to 10 s (768 k-points, spin-polarised, light settings) on 4 vCPUs (Intel Xeon), summing to 31 s.", "r²SCAN relaxation, 2 runs (3 atoms): 10 s (1,053 k-points, 5 steps) and 55 s (4,950 k-points, 6 steps) on 4 vCPUs (Intel Xeon).", "r²SCAN single point with band energies (3 atoms, 1,053 k-points, bands at 336 k-points): 14 s on 4 vCPUs (Intel Xeon).", "Together these used 8.1 vCPU-minutes."]}}